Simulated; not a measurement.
{"formula": "Ti5MnIr6", "space_group": "Immm", "property": "relaxed structure and formation energy", "method": {"name": "r²SCAN", "program": "dft", "known_error": "On magnetic metals in our tests, it missed measured formation enthalpies by 0.08 eV per atom and volumes by 2% on average. Its competing phases and elements may have used any of our builds. Put on one zero, their energies agreed within 0.13 meV per atom in nine of ten, but about one magnetic run in fifty ended in another state."}, "notes": ["A learned potential took the relaxation's first steps, and DFT finished it. No distortion of lower symmetry was looked for, except any that an order of spins or orbitals brings, so the crystal may be unstable against one.", "The values with spin–orbit coupling rest on a further run, with no atom moved and the spins started along c. All the others leave it out.", "The hull is built from a list of measured and predicted phases of these elements, in the same method. Most of those were relaxed by a learned potential and then loosely by DFT, which in a few left the potential's cell as it was.", "In our tests the cohesive energies of 22 transition metals missed by 0.4 eV per atom on average, and a compound carries its elements' errors in proportion.", "The states at the Fermi level are averaged over about 0.1 eV.", "A label such as Ti1 counts that element's sites, in the structure's order.", "The formation energy is relative to ω-Ti (lower in r²SCAN than its usual form), antiferromagnetic δ-Mn (lower in r²SCAN than its usual form) and fcc Ir.", "r²SCAN can give a metal moments that are too large, or that the real one lacks, and can choose the wrong order."], "structure": {"cell": {"a": 4.169, "b": 6.863, "c": 12.376}, "sites": [["Ti", "2a", 0, 0, 0], ["Ti", "4i", 0, 0, 0.3501], ["Ti", "4j", 0.5, 0, 0.1789], ["Mn", "2d", 0.5, 0, 0.5], ["Ir", "4h", 0, 0.2745, 0.5], ["Ir", "8l", 0, 0.2353, 0.1679]], "relaxed_in": "r²SCAN", "before_relaxation": {"source": "a guess, made by putting other elements into another crystal's structure, and relaxing or resizing it with learned potentials", "space_group": "Immm", "cell": {"a": 4.166, "b": 6.905, "c": 12.297}, "sites": [["Ti", "2a", 0, 0, 0], ["Ti", "4i", 0, 0, 0.3512], ["Ti", "4j", 0.5, 0, 0.1798], ["Mn", "2d", 0.5, 0, 0.5], ["Ir", "4h", 0, 0.2749, 0.5], ["Ir", "8l", 0, 0.2349, 0.168]]}}, "values": {"formation_energy_eV_per_atom": -0.893, "energy_above_hull_meV_per_atom": 4, "cohesive_energy_eV_per_atom": 6.68, "band_gap_eV": 0.0, "states_at_fermi_level_per_eV_per_atom": 0.54, "unenhanced_sommerfeld_coefficient_mJ_per_K2_per_mol_of_atoms": 1.28, "density_g_per_cm3": 13.58, "volume_Å3_per_atom": 14.75, "magnetic_order": "antiferromagnetic", "kind_of_order_is_decided_in_this_method": true, "net_moment_μB_per_formula_unit": 0.0, "formation_energy_with_spin_orbit_eV_per_atom": -0.885, "band_gap_with_spin_orbit_eV": 0.0, "states_at_fermi_level_with_spin_orbit_per_eV_per_atom": 0.57, "dimensions_of_bonding": 3, "is_polar": false, "nearest_neighbours_Å": {"Ti–Ir": 2.6, "Mn–Ir": 2.76}, "neighbours": {"Ti1": "8 Ir (4 at 2.60 and 4 at 2.63 Å) and 4 Ti at 3.04 Å", "Ti2": "8 Ir (2 at 2.64 and 6 at 2.77 Å), 2 Mn at 2.79 Å and 4 Ti (2 at 2.97 and 2 at 3.45 Å)", "Ti3": "8 Ir (2 at 2.63, 4 at 2.64 and 2 at 2.70 Å) and 6 Ti (2 at 2.97, 2 at 3.04 and 2 at 3.45 Å)", "Mn": "8 Ir (4 at 2.76 and 4 at 2.81 Å) and 4 Ti at 2.79 Å [cuboctahedron]", "Ir1": "6 Ti (2 at 2.60, 2 at 2.64 and 2 at 2.70 Å), 2 Mn at 2.81 Å and 5 Ir (4 at 2.94 and 1 at 3.10 Å)", "Ir2": "7 Ti (2 at 2.63, 2 at 2.64 and 3 at 2.77 Å), 1 Mn at 2.76 Å and 4 Ir (2 at 2.92 and 2 at 2.94 Å)"}, "lowest_mixture_of_other_formulas": [{"formula": "TiIr", "space_group": "Cmmm", "share_of_atoms": 0.667, "formation_energy_eV_per_atom": -0.957, "structure_is_from": "OQMD"}, {"formula": "TiMnIr2", "space_group": "Fm-3m", "share_of_atoms": 0.333, "formation_energy_eV_per_atom": -0.777, "structure_is_from": "the Materials Project"}], "energy_above_that_mixture_meV_per_atom": 4}, "notes_on_the_results": {"notes": ["Another structure of this formula, one from Alexandria in space group P2/m, lies 3 meV per atom above the crystal, which counts as a tie, and has nearly the same volume.", "The relaxed crystal is itself among the listed phases, one built by analogy with a form of Ti₅VIr₆."]}, "run_times": {"relaxation_and_ground_state": ["The learned potential PET-OMat, first guess at the structure, which DFT may not use (12 atoms): 9 s on 4 vCPUs (AMD EPYC).", "r²SCAN single point (12 atoms, 48 k-points, spin-polarised): 15 s on 4 vCPUs (AMD EPYC).", "r²SCAN single point, 11 runs (spin-polarised): from 8 s (12 atoms, 240 k-points, light settings) to 61 s (24 atoms, 240 k-points) on 16 vCPUs, summing to 5.3 min.", "r²SCAN relaxation, 6 runs (spin-polarised): from 19 s (12 atoms, 243 k-points, 5 steps) to 81 s (24 atoms, 240 k-points, 3 steps) on 16 vCPUs (AMD EPYC), summing to 4.3 min.", "r²SCAN single point with band energies (24 atoms, 240 k-points, bands at 232 k-points, spin-polarised): 2.3 min on 16 vCPUs (AMD EPYC).", "r²SCAN single point with density of states (24 atoms, 54 k-points, 432-point k-mesh for the density of states, spin-polarised): 47 s on 16 vCPUs (AMD EPYC).", "r²SCAN+SOC single point with density of states (24 atoms, 54 k-points, 432-point k-mesh for the density of states): 3.1 min on 16 vCPUs (Intel Xeon).", "Together these used 4.2 vCPU-hours."]}}